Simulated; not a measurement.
{"formula": "Rb2In7Bi", "space_group": "P-4m2", "property": "Bader charges", "method": {"name": "r²SCAN, with Bader's analysis of the density", "program": "our DFT code", "known_error": "In our tests on over 100 crystals, our DFT code's and VASP's mean charges of an element differed by 0.01 e in the median, and by about 0.3 e at most, in perchlorates, where our DFT code's match a calculation with all the electrons."}, "notes": ["Sites are numbered by element in the order of the structure's list, and are given only where an element's atoms differ by 0.05 e or more.", "A Bader charge is not an oxidation state: in a salt it's usually smaller, and in an alloy it also counts how the atoms share the space.", "Our own script averages the atoms' charges, and gives any maximum of the density on a bond between two like atoms of a non-metal or metalloid to those atoms.", "Electrons between the atoms, as in an electride, count as an atom's unless the density has a maximum there.", "The values leave out spin–orbit coupling."], "values": {"mean_charges_e": {"Rb": 0.73, "In": -0.15, "Bi": -0.42}, "charges_of_unlike_sites_e": {"In1": -0.12, "In2": -0.1, "In3": -0.14, "In4": -0.1, "In5": -0.25}, "mean_basin_volumes_Å3": {"Rb": 28.6, "In": 32.5, "Bi": 38.4}}, "structure": {"cell": {"a": 5.096, "c": 12.451}, "sites": [["Rb", "2g", 0, 0.5, 0.2488], ["In", "1a", 0, 0, 0], ["In", "1b", 0.5, 0.5, 0], ["In", "1c", 0.5, 0.5, 0.5], ["In", "2g", 0, 0.5, 0.6378], ["In", "2g", 0, 0.5, 0.8701], ["Bi", "1d", 0, 0, 0.5]], "relaxed_in": "r²SCAN", "starting_structure": "a calculated one from the Alexandria database"}, "ground_state": {"method": "r²SCAN", "program": "our DFT code", "energy_above_hull_meV_per_atom": 21, "magnetic_order": "none"}, "run_times": {"this_property": ["Our DFT code, r²SCAN single point with Bader charges (10 atoms, 294 k-points): 54 s on 4 vCPUs (Intel Xeon)."]}}